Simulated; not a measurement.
{"formula": "AsSe6IF6", "space_group": "P2/c", "property": "electric field gradients and quadrupole couplings", "method": {"name": "r²SCAN+rVV10", "program": "dft", "known_error": "In our tests on 74 crystals, 83 quadrupole couplings of various elements lay typically 10% from the measured ones, and within 25% four times in five, though small ones can be far off."}, "notes": ["The gradients are for atoms at rest. Vzz is the tensor's principal value of largest size. A coupling is the size of eQVzz/h, for the isotope's tabulated quadrupole moment Q (Stone, IAEA, INDC(NDS)-0833, 2021). A site's number counts its element's sites in the structure's order.", "Spin–orbit coupling is left out, which can move the gradients at and beside I. In our tests it moved some heavy elements' by next to nothing, and Bi's in Bi₂Se₃ by over half.", "The remaining notes are on the crystal's structure and ground state.", "The gap of a halide in r²SCAN+rVV10 is typically 25 to 35% too narrow, by our tests."], "values": {"sites": {"As": {"Vzz_1e21_V_per_m2": 0.96, "asymmetry": 0.56, "isotope": "75As", "quadrupole_coupling_size_MHz": 7.25, "highest_NQR_line_MHz": 3.81}, "Se1": {"Vzz_1e21_V_per_m2": -65.3, "asymmetry": 0.27}, "Se2": {"Vzz_1e21_V_per_m2": -32.7, "asymmetry": 0.21}, "Se3": {"Vzz_1e21_V_per_m2": -62.8, "asymmetry": 0.3}, "I": {"Vzz_1e21_V_per_m2": 142, "asymmetry": 0.06, "Vzz_axis": "towards a neighbouring Se", "isotope": "127I", "quadrupole_coupling_size_MHz": 2367, "highest_NQR_line_MHz": 710}, "F1": {"Vzz_1e21_V_per_m2": 19.6, "asymmetry": 0.02}, "F2": {"Vzz_1e21_V_per_m2": 19.6, "asymmetry": 0.01}, "F3": {"Vzz_1e21_V_per_m2": 19.4, "asymmetry": 0.05}}}, "structure": {"cell": {"a": 8.993, "b": 6.889, "c": 11.543, "beta": 120.6}, "sites": [["As", "2a", 0, 0, 0], ["Se", "4g", 0.2277, 0.4255, 0.3794], ["Se", "4g", 0.3247, 0.2491, 0.8862], ["Se", "4g", 0.442, 0.236, 0.3843], ["I", "2f", 0.5, 0.7304, 0.25], ["F", "4g", 0.0597, 0.2185, 0.5884], ["F", "4g", 0.0641, 0.0869, 0.3909], ["F", "4g", 0.2068, 0.094, 0.1049]], "relaxed_in": "r²SCAN+rVV10", "starting_structure": "a measured one from the Crystallography Open Database"}, "ground_state": {"method": "r²SCAN+rVV10", "program": "dft", "energy_above_hull_meV_per_atom": 0, "magnetic_order": "none"}, "notes_on_the_results": {"notes": ["By Löwdin's projections, I's p orbital along the axis of Vzz holds 1.04 electrons, and the two across it 1.92 each on average. These counts move charge from anions to cations, so they compare only between sites with like neighbours, and to about 0.03 electron. In our tests such counts followed large changes of a gradient, but not always those of about 10%."]}, "run_times": {"this_property": ["r²SCAN+rVV10 single point with electric field gradients (28 atoms, 72 k-points): 27 s on 16 vCPUs (AMD EPYC).", "r²SCAN+rVV10 single point (28 atoms, 72 k-points): 39 s on 16 vCPUs (AMD EPYC).", "Together these used 18 vCPU-minutes."]}}